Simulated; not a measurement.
{"formula": "TiSi2", "space_group": "Cmcm", "property": "Seebeck coefficient against doping and temperature", "of": {"carriers": "electrons"}, "method": {"name": "Boltzmann equation at a constant relaxation time, on r²SCAN's bands with spin–orbit coupling", "program": "The DFT code and BoltzTraP2 26.3.1", "known_error": "In our tests on six undoped semimetals at 300 K, it had the wrong sign in four, and missed the measured coefficients by 9 to 177 μV/K. In later tests with the DFT code on ScAs and WSi₂, whose bands overlap by over 1 eV, it had the right signs, and missed their small coefficients by up to 7 μV/K. Our only test on a doped crystal whose bands overlap by over 0.1 eV in r²SCAN was Cu₃SbSe₄, which is really a semiconductor, and there it missed measured coefficients by up to 340 μV/K."}, "notes": ["Each mass is that of one parabolic band with as many electrons and the same conductivity or Seebeck coefficient. Those are of the electrons alone, and count the undoped crystal's own among them.", "The values without an axis are for grains of all orientations side by side.", "While one sign of carrier conducts, the coefficient depends on how the relaxation time changes with energy, and not on its length. The second set of values has scattering in proportion to the density of states, which in doped crystals missed measurements by more, nearly always falling short, and sometimes had the wrong sign. Among undoped semimetals it had the measured sign in CoSi, NbP, NbAs, TaAs and ScAs, but on r²SCAN's bands not in Fe₂VAl.", "Doping only moves the Fermi level in the static crystal's bands, which is crude at 10²¹ per cm³. Phonon drag and polarons are left out, and whether the crystal can be so doped or so heated isn't calculated."], "caution": "Some of these results are doubtful; see the notes after them.", "structure": {"cell": {"a": 3.526, "b": 13.509, "c": 3.567}, "sites": [["Ti", "4c", 0, 0.1032, 0.25], ["Si", "4c", 0, 0.4417, 0.25], ["Si", "4c", 0, 0.7503, 0.25]], "relaxed_in": "r²SCAN", "starting_structure": "a calculated one from the Materials Project"}, "values": {"seebeck_coefficient_microvolt_per_K": null}, "ground_state": {"method": "r²SCAN", "program": "dft", "energy_above_hull_meV_per_atom": 0, "magnetic_order": "none"}, "notes_on_the_results": {"notes": ["The interpolation misses further points by about 14 meV, which is more than our check allows. So the figures are only a guide, and aren't counted as this crystal's values.", "The undoped crystal's own electrons and holes change the coefficient by 10 μV/K or more up to 10²¹ per cm³ at 300 K, up to 10²¹ at 600 K and up to 10²¹ at 900 K, and the second set's often at heavier doping and lower temperature too. Those values, of which some even have their sign reversed, hang on the overlap, and on giving electrons and holes the same relaxation time.", "The bands have an overlap of 1.05 eV, against an overlap of 1.04 eV without spin–orbit coupling. A narrow gap or an overlap can change much with the method, and these results with it.", "Within 0.3 eV of their bottom, the conduction bands have minima at the zone-boundary point k = (0.5, 0.5, 0) (2 valleys) and at a point near k = (0.32, 0.99, 0.09) (4 valleys, 0.16 eV higher). Here k is in the reciprocal axes of the conventional cell. Valleys with a barrier of under 15 meV between them count as one.", "BoltzTraP2 interpolated the bands from 624 k-points that symmetry leaves distinct, and misses further points in and around the overlap by about 14 meV.", "If the real crystal has a gap, even HSE06 may leave it too narrow or closed, since the structure was relaxed without one, which can move the bonds that set it.", "The undoped values hang on the overlap, and the coefficient above all on the assumption that electrons and holes have the same relaxation time. At 300 and 600 K the two sets disagree even in its sign, so the bands alone don't settle it.", "The highest power factor is sought among the dopings of 10¹⁷ to 10²¹ per cm³ that give the coefficient the carriers' own sign, and leave the Fermi level within 0.5 eV of the overlap. At 300, 600 and 900 K it is still rising at one of those limits. At 300, 600 and 900 K its coefficient is under 100 μV/K in size, so the carriers' own conduction of heat would leave a poor thermoelectric."]}, "run_times": {"this_property": ["r²SCAN+SOC single point with band energies, 3 runs (6 atoms, 576 k-points): from 10 s (bands at 112 k-points) to 15 s (bands at 293 k-points) on 16 vCPUs (AMD EPYC), summing to 36 s.", "BoltzTraP2, band interpolation and Boltzmann transport (6 atoms, 9 bands, 624 irreducible k-points): 10 s on 4 vCPUs (Intel Xeon).", "BoltzTraP2, band interpolation and search for valleys (6 atoms, 9 bands, 624 irreducible k-points): 7 s on 4 vCPUs (Intel Xeon).", "Together these used 11 vCPU-minutes."]}}